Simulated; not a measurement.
{"step": "Ti(N(CH3)2)2Cl2* → Ti(N(CH3)2)Cl2* + N(CH3)2*", "covered_by": "H*, 9 in the cell, or 6.6 a nm²", "face": "γ-TiAl(110)", "about": "Part of a network of reactions for the thermal atomic layer deposition of TiAl on itself. The slab was cut from the crystal at rev-vdW-DF2's lattice (a = 2.808, c = 4.064 Å), and is 8.4 Å thick, with its lowest 57% of atoms held and Al outermost. Its indices are those of the usual four-atom cell, whose a is √2 times that one. In rev-vdW-DF2 it had the lowest surface energy, by only 1 to 3%, of 8 endings of 5 low-index faces that aren't polar, each in its smallest cell, at chemical potentials midway between those of the film's equilibria with its two neighbouring solids. In rev-vdW-DF2's tests of this slab with Cl, CO and an adatom, a finer k-mesh than the energies' moved an energy of adsorption by up to 0.02 eV (1.3%), a wider cell (where the site was the same) by 0.02 eV (1.4%), and more held layers by 0.09 eV (6.0%), where the percentages are of those energies' mean size. The film is taken to be this form of the crystal, though it may grow in another, or be amorphous. The clean slab has no moment in rev-vdW-DF2, but r²SCAN+rVV10 has a magnetic state that is 5 meV an atom lower, which isn't used.", "method": "Plane-wave PAW DFT in our DFT code. rev-vdW-DF2 made the structures and vibrations, from starts that learned potentials proposed, and r²SCAN+rVV10, optB88-vdW and RPBE are single points on those structures. optB88-vdW is close kin to rev-vdW-DF2, so their agreement shows little. RPBE has no dispersion, so it binds large fragments too weakly, to the slab and to each other. A star marks what is adsorbed. Energies are electronic, with no zero-point energy unless they say so. PET-MAD ran with D3 dispersion. The slab is Al48Ti36, with its lowest 48 atoms held, in a cell of 1.37 nm² by 25 Å, with a dipole correction. Its k-mesh is 2×2 shifted for structures and 3×3 for energies, which are extrapolated from a Gaussian smearing of 0.2 eV. Each energy had a search for lower electronic states. rev-vdW-DF2's also tested for a magnet, and the other methods have spin only where it found one. In a bond or a structure the slab's atoms are marked (s) and the layer's (l), and z is from the slab's highest atom under the layer alone. Atoms count as bonded within 1.22 times the sum of their covalent radii plus 0.1 Å, and hollows of different stacking aren't told apart. Wavenumbers are with the slab held still, so by the reduced mass the stretch of a bond to one of its atoms is too low, by up to about half where that atom is much the lighter. The layer is held still too, so the stretch of a heavy atom's bond to one of its light atoms can be several times too low. The layer's copies are spectators, and whatever the equation names is added to them. Every structure has that same count, which stay whole on the slab but are arranged anew, and its energy is taken against the layer alone, as its own search arranged it, which needn't be the lowest way. What is added can squeeze the spectators into the rest of a small cell, which can cost more than on a wide face at this coverage. Only a metal atom that is added, bare or in a complex, may bond to spectators, and not if one of its ligands is their like. Any other bond to one counts as another species, and so as another step. Whether such a layer would form, or last at a process's temperature, isn't tested here. Each reactant and product is at its lowest found, in a cell of its own with the whole layer. But Ti(N(CH3)2)2Cl2* was sought by landing the free molecule, so a lower form may lie behind a barrier. A path may pass through such a form, and the values still count from the given one.", "the_layer_alone_in_rev-vdW-DF2": {"copies_by_their_bonds": {"H to 1 Al and 2 Ti": 8, "H to 2 Al and 2 Ti": 1}}, "search": "The learned potential PET-MAD began 18 scans and 40 guesses with the bonds half made, tried tops in 64 further arrangements of the spectators, and refined the lowest. DFT tried 2 of its lowest paths, and a lower one may exist. Moves between sites, of the spectators too, are taken to be faster than the step.", "known_errors": ["Against 15 barriers of small molecules on Ru, Rh, Ir and NiAl, derived from measurements (three are those of functionals that match molecular beams, one of them RPBE), the mean absolute error was 0.41 eV (46% of the mean size) in rev-vdW-DF2, 0.50 (55%) in r²SCAN+rVV10, 0.35 (39%) in optB88-vdW and 0.16 (18%) in RPBE. On average rev-vdW-DF2 put the 7 from the gas 0.56 eV (77%) too low, the 5 splittings on the surface 0.29 eV (31%) too low and the 3 recombinations 0.28 eV (22%) too high. In rev-vdW-DF2, 29 differences between them of over 0.2 eV (0.87 on average) were 58% off, and 86% had the right sign. So rev-vdW-DF2 missed our pass mark (0.2 eV and 25%, with differences under 50% off and 85% right in sign). RPBE met it. Trends between faces are barely tested. No measured case had a halogen, a precursor or a large ligand, or was on Mo or a silicide.", "In all 26 whole reactions that were checked against tabulated enthalpies (of metal halides, carbonyls and RuO₄), all four methods put the way from the gaseous precursor to the film too far uphill, by a mean 1.6 to 1.9 eV a molecule (47% to 57% of the mean size). Their spread doesn't show this error, and how it's shared among the steps is unknown.", "That check is of clean faces. Among spectators only two values were checked, water's binding among O on Ru and CO's barrier to burning among O on Rh (with 0.44 of a layer, against the measured 0.5), and the mean absolute error was 0.18 eV (20% of the mean size) in rev-vdW-DF2, 0.33 (37%) in r²SCAN+rVV10, 0.18 (21%) in optB88-vdW and 0.27 (30%) in RPBE. These are too few for a pass.", "A lower arrangement may exist. A fragment that is no step's reactant has seldom had such a start.", "Of 161 random states and tops on covered faces, a search twice as long from another seed found one lower by over 0.1 eV for 29 (18%), by 1.12 eV at most, and only a higher one for 25. It found one for 1 of the 2 that had none.", "In 14 random cases with no spin in the narrower cells, VASP's r²SCAN+rVV10 gave the saddles' heights over their two ends within 0.008 eV of this program's on average (1.0% of their mean size), and 0.04 eV at worst."], "outcome": "The top is a saddle that was converged on DFT's forces, with a negative curvature along its mode. DFT relaxations from its two sides gave the structures before and after it. Those could stop at 0.05 eV/Å, so either may be a shelf and no true minimum.", "top_above_the_reactants_eV": {"covered": {"rev-vdW-DF2": 0.82, "r²SCAN+rVV10": 0.91, "optB88-vdW": 0.82, "RPBE": 0.7, "range": "0.21 eV, 26% of their mean size (0.09 eV without RPBE)"}, "clean": {"rev-vdW-DF2": 0.67, "r²SCAN+rVV10": 0.75, "optB88-vdW": 0.68, "RPBE": 0.57}}, "top_above_the_free_molecule_eV": {"covered": {"rev-vdW-DF2": -1.79, "r²SCAN+rVV10": -1.94, "optB88-vdW": -1.91, "RPBE": 0.05, "range": "1.99 eV, 140% of their mean size (0.15 eV without RPBE)", "signs": "differ, but only by RPBE's"}, "clean": {"rev-vdW-DF2": -1.66, "r²SCAN+rVV10": -1.75, "optB88-vdW": -1.73, "RPBE": 0.13}}, "rise_of_the_top_from_the_clean_face_eV": {"rev-vdW-DF2": -0.13, "r²SCAN+rVV10": -0.19, "optB88-vdW": -0.17, "RPBE": -0.08, "range": "0.11 eV, 77% of their mean size (0.06 eV without RPBE)", "signs": "agree"}, "entrance": "PET-MAD pressed the molecule through the layer onto the slab and lifted it off in several ways, and DFT relaxed only the highest point of the lowest one or two, with the height of its centre held and springs that keep its bonds from stretching far, which can raise it. A point whose layer then moved by over 0.8 Å is passed over, so the easiest way in may be lower. It lay 2.6 Å from the slab, and at -0.61 eV against the free molecule in rev-vdW-DF2. So no clear barrier over the gas was seen, but the potential may hide one further in.", "rates": {"about": "By transition-state theory, at kT/h over the highest in free energy of the top and the two sides, with no tunnelling, diffusion or count of equivalent paths. Where two fragments meet, a constant is per site, and is to be multiplied by both coverages. The adsorbate's atoms vibrate harmonically on a rigid slab, with imaginary modes and those under 50 cm⁻¹ raised to that, which understates the entropy of what is loosely bound. They leave out the layer's own vibrations and the entropy of its arrangements. The products apart have no energy here, so no rise to them is counted.", "°C": [200, 300, 400], "forward": {"rev-vdW-DF2_zero_point_change_to_the_top_eV": -0.06, "rev-vdW-DF2_prefactor_over_the_top_at_300_°C_per_s": "2.9e+13", "log10_rate_constant_per_s": {"rev-vdW-DF2": [5.3, 6.8, 7.8], "r²SCAN+rVV10": [4.3, 6.0, 7.2], "optB88-vdW": [5.3, 6.8, 7.8], "RPBE": [6.5, 7.8, 8.7], "range": [2.2, 1.8, 1.5], "range_without_RPBE": [1.0, 0.8, 0.6]}}, "from_the_gas": {"about": "Of an ideal gas that is trapped at every collision, and then either leaves or takes this step, on 15 sites a nm². It assumes a free way to where the path begins, which may be a ready hole in the layer, so the real chance may be orders of magnitude lower.", "collisions_per_site_and_s_at_10_Pa": [5600.0, 5100.0, 4700.0], "log10_chance_per_collision_if_the_way_in_is_free": {"rev-vdW-DF2": [0.0, 0.0, 0.0], "r²SCAN+rVV10": [0.0, 0.0, 0.0], "optB88-vdW": [0.0, 0.0, 0.0], "RPBE": [-9.4, -9.2, -9.0], "range": [9.4, 9.2, 9.0], "range_without_RPBE": [0.0, 0.0, 0.0]}}}, "in_rev-vdW-DF2": {"apart": {"Ti(N(CH3)2)2Cl2*": "Ti to 4 Al and 1 Ti; N to 1 Al (×2); Cl to 1 Al (×2)"}, "along_the_path": {"before": {"eV_against_the_top_on_the_structures_mesh": -0.76, "parting_Ti1–N6_Å": 2.27, "bonded": "Ti to 4 Al and 1 Ti; N to 1 Al (×2); Cl to 1 Al (×2)"}, "top": {"eV_against_the_top_on_the_structures_mesh": 0.0, "parting_Ti1–N6_Å": 3.47, "bonded": "Ti to 4 Al and 1 Ti; N to 1 Al (×2); Cl to 1 Al (×2)"}, "after": {"eV_against_the_top_on_the_structures_mesh": -0.36, "parting_Ti1–N6_Å": 4.03, "bonded": "Ti to 4 Al and 1 Ti; N to 2 Al; N to 1 Al; Cl to 1 Al (×2)"}}, "at_the_top": {"bonds_to_the_slab_Å": {"Ti1–Al(s)": [2.72, 2.83, 2.88, 2.98], "Ti1–Ti(s)": [2.78], "N6–Al(s)": [1.92], "N15–Al(s)": [1.99], "Cl20–Al(s)": [2.47], "Cl21–Al(s)": [2.49]}, "own_bonds_Å": {"C2–N6": 1.46, "N6–C7": 1.46, "Ti1–N15": 2.12, "C11–N15": 1.48, "N15–C16": 1.48, "Ti1–Cl20": 2.37, "Ti1–Cl21": 2.39}, "bader_charge_e": -1.81, "bader_charges_e": {"Ti1": 1.18, "C2": 0.32, "N6": -1.37, "C7": 0.32, "C11": 0.29, "N15": -1.35, "C16": 0.31, "Cl20": -0.74, "Cl21": -0.76}, "work_function_eV": {"the_layer_alone": 3.93, "with_it": 3.71}, "moment_of_the_cell_μB": 0.23, "wavenumbers_cm-1": "115i 70 81 87 100 111 114 137 155 156 173 186 190 204 224 247 257 266 271 279 289 312 344 348 396 486 494 890 915 1017 1032 1067 1068 1089 1111 1116 1118 1201 1212 1383 1385 1407 1410 1412 1417 1425 1430 1434 1434 1448 1459 2846 2858 2868 2891 2895 2909 2929 2948 2996 3007 3015 3024", "to_the_nearest_spectators_Å": ["H4–H(l) 2.19", "H10–H(l) 2.39", "H14–H(l) 2.51"], "structure_Å": "Ti1 0.00 0.00 1.62; C2 3.49 -2.28 2.67; H3 4.02 -3.21 2.95; H4 4.18 -1.65 2.09; H5 3.23 -1.75 3.60; N6 2.29 -2.59 1.89; C7 1.38 -3.38 2.71; H8 1.89 -4.31 3.06; H9 1.05 -2.84 3.62; H10 0.48 -3.67 2.15; C11 -0.91 2.67 2.68; H12 -1.65 3.49 2.65; H13 -0.63 2.50 3.74; H14 -0.01 2.99 2.14; N15 -1.48 1.44 2.09; C16 -2.73 1.12 2.81; H17 -3.40 2.01 2.80; H18 -3.26 0.29 2.34; H19 -2.52 0.86 3.87; Cl20 -1.40 -1.69 2.52; Cl21 1.97 0.95 2.58; Ti(s) 0.17 -0.12 -1.15; Al(s) -1.70 -1.64 0.07; Al(s) 1.98 -1.71 0.21; Al(s) -1.72 1.47 0.12; Al(s) 2.09 1.30 0.12; H(l) 3.78 -1.58 -0.06; H(l) 0.01 -4.39 -0.08; H(l) 0.48 4.14 -0.04"}}, "doubts": ["Some of these results are doubtful; see the notes after them."], "notes_on_the_results": {"doubts": ["Ti(N(CH3)2)2Cl2* has a moment, but r²SCAN+rVV10 would make the whole slab a magnet. So that method ran without spin, and its energy includes rev-vdW-DF2's change with spin, of 0.00 eV.", "The top has a moment, but r²SCAN+rVV10 would make the whole slab a magnet. So that method ran without spin, and its energy includes rev-vdW-DF2's change with spin, of 0.00 eV.", "The top is taken against the reactant's rearranged layer too."]}, "run_times": ["a search for a fragment's layers with the learned potential PET-MAD (116 atoms): 2,488 s on 16 vCPUs (AMD EPYC).", "anneals by molecular dynamics, and relaxations with a learned potential, and not DFT (93 atoms): 123 s on one shared H100.", "relaxations with a learned potential, and not DFT (93 atoms): 2 s on one shared H100.", "rev-vdW-DF2 relaxation of a slab in our DFT code, 5 runs (93 atoms): 46 to 91 s each on 16 vCPUs (AMD EPYC).", "rev-vdW-DF2 single point on a slab in our DFT code, with a search for lower electronic states, 6 runs (93 to 114 atoms): 21 to 915 s each on 16 vCPUs (AMD EPYC, Intel Xeon).", "a search for a fragment's poses with the learned potential PET-MAD (105 atoms): 1,780 s on 16 vCPUs (AMD EPYC).", "a search for a step's saddles with the learned potential PET-MAD, 2 runs (105 to 114 atoms): 1,184 to 1,474 s each on 16 vCPUs (AMD EPYC).", "a search for a fragment's poses among spectators with the learned potential PET-MAD (114 atoms): 899 s on 16 vCPUs (AMD EPYC).", "rev-vdW-DF2 search for a saddle and its ends in our DFT code, with the learned potential PET-MAD choosing the steps (114 atoms): 2,930 s on 16 vCPUs (Intel Xeon).", "r²SCAN+rVV10 single point on a slab in our DFT code, with a search for lower electronic states, 3 runs (93 to 114 atoms): 355 to 526 s each on 16 vCPUs (Intel Xeon).", "optB88-vdW single point on a slab in our DFT code, with a search for lower electronic states, 2 runs (93 atoms): 37 to 55 s each on 16 vCPUs (AMD EPYC).", "RPBE single point on a slab in our DFT code, with a search for lower electronic states, 2 runs (93 atoms): 45 to 102 s each on 16 vCPUs (Intel Xeon).", "rev-vdW-DF2 single point on a slab in our DFT code, with a search for lower electronic states (114 atoms): 175 s on 32 vCPUs (AMD EPYC).", "optB88-vdW single point on a slab in our DFT code, with a search for lower electronic states (114 atoms): 201 s on 32 vCPUs (AMD EPYC).", "RPBE single point on a slab in our DFT code, with a search for lower electronic states (114 atoms): 135 s on 32 vCPUs (AMD EPYC).", "rev-vdW-DF2 force constants of an adsorbate by finite differences in our DFT code, 4 runs (114 atoms): 671 to 1,262 s each on 16 vCPUs (AMD EPYC, Intel Xeon)."]}